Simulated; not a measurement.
{"step": "SiIOCH(CH2N(CH3)2)(CH3)* → SiOCH(CH2N(CH3)2)(CH3)* + I*", "face": "NiSi(111)", "about": "Part of a network of reactions for the thermal atomic layer deposition of NiSi on itself. The slab was cut from the crystal at rev-vdW-DF2's lattice (a = 5.156, b = 3.364, c = 5.600 Å), and is 8.2 Å thick, with its lowest 57% of atoms held and Ni and Si outermost. In rev-vdW-DF2 it had the lowest surface energy, by only 1 to 3%, of 39 endings of 9 low-index faces that aren't polar, each in its smallest cell, at chemical potentials midway between those of the film's equilibria with its two neighbouring solids. In rev-vdW-DF2's tests of this slab with Cl, CO and an adatom, a finer k-mesh than the energies' moved an energy of adsorption by up to 0.01 eV (0.8%), a wider cell (where the site was the same) by 0.009 eV (0.7%), and more held layers by 0.03 eV (2.3%), where the percentages are of those energies' mean size.", "method": "Plane-wave PAW DFT in our DFT code. rev-vdW-DF2 made the structures and vibrations, from starts that learned potentials proposed, and r²SCAN+rVV10, optB88-vdW and RPBE are single points on those structures. optB88-vdW is close kin to rev-vdW-DF2, so their agreement shows little, and RPBE has no dispersion, so it binds large fragments too weakly. A star marks what is adsorbed. Each fragment is alone in its cell on a clean face, where a film that grows is crowded and rough. Energies are electronic, with no zero-point energy unless they say so. The slab is Ni42Si48, with its lowest 51 atoms held, in a cell of 1.16 nm² by 27.5 Å, with a dipole correction. Its k-mesh is 2×2 shifted for structures and 3×3 shifted for energies, which are extrapolated from a Gaussian smearing of 0.2 eV. Each energy had a search for lower electronic states. rev-vdW-DF2's also tested for a magnet, and the other methods have spin only where it found one. Wavenumbers are with the slab held still, so by the reduced mass the stretch of a bond to one of its atoms is too low, by up to about half where that atom is much the lighter. Reactants and products are each at their lowest found, and apart, from runs that aren't among those timed here. Atoms count as bonded within 1.22 times the sum of their covalent radii plus 0.1 Å, and hollows of different stacking aren't told apart.", "search": "The learned potential PET-MAD began 18 scans and 40 guesses with the bonds half made, and refined the lowest, which it also tried at 24 other places. Another learned potential climbed from 32 copies of the lowest tops. DFT tried 4 of the lowest paths, and a lower one may exist. Moves between sites and conformers are taken to be faster than the step. One calculator jumped between all these structures, which is the likely cause of any warning on its trajectory's energy.", "known_errors": ["Against 15 barriers of small molecules on Ru, Rh, Ir and NiAl, derived from measurements (three are those of functionals that match molecular beams, one of them RPBE), the mean absolute error was 0.41 eV (46% of the mean size) in rev-vdW-DF2, 0.50 (55%) in r²SCAN+rVV10, 0.35 (39%) in optB88-vdW and 0.16 (18%) in RPBE. On average rev-vdW-DF2 put the 7 from the gas 0.56 eV (77%) too low, the 5 splittings on the surface 0.29 eV (31%) too low and the 3 recombinations 0.28 eV (22%) too high. In rev-vdW-DF2, 29 differences between them of over 0.2 eV (0.87 on average) were 58% off, and 86% had the right sign. So rev-vdW-DF2 missed our pass mark (0.2 eV and 25%, with differences under 50% off and 85% right in sign). RPBE met it. Trends between faces are barely tested. No measured case had a halogen, a precursor or a large ligand, or was on Mo or a silicide.", "A random 162 steps were searched again on PET-MAD alone, about three times as hard and from another seed. In rev-vdW-DF2 its top was over 0.1 eV lower (about 14% of a typical barrier) in 24, and that much higher in 11. Only 10 of the lower ones were converged saddles that lead to the products, and those were at most 0.5 eV lower.", "As a test of the program alone, VASP made r²SCAN+rVV10 single points on the same structures for 1099 steps of smaller fragments without spin. Its barriers differed from our DFT code's by a mean 0.004 eV (0.6% of their mean size), and by at most 0.03."], "outcome": "The top is a saddle that was converged on DFT's forces, with a negative curvature along its mode. DFT relaxations from its two sides gave the structures before and after it. Those could stop at 0.05 eV/Å, so either may be a shelf and no true minimum.", "top_above_the_reactants_eV": {"rev-vdW-DF2": 0.03, "r²SCAN+rVV10": 0.04, "optB88-vdW": 0.04, "RPBE": 0.05, "range": "0.02 eV, of values near zero (0.01 eV without RPBE)"}, "reaction_energy_eV": {"rev-vdW-DF2": -1.05, "r²SCAN+rVV10": -1.3, "optB88-vdW": -0.99, "RPBE": -1.15, "range": "0.31 eV, 28% of their mean size (0.31 eV without RPBE)", "signs": "agree"}, "rates": {"about": "By transition-state theory, at kT/h over the highest in free energy of the top and the two sides, with no tunnelling, diffusion or count of equivalent paths. Where two fragments meet, a constant is per site, and is to be multiplied by both coverages. The adsorbate's atoms vibrate harmonically on a rigid slab, with imaginary modes and those under 50 cm⁻¹ raised to that, which understates the entropy of what is loosely bound.", "°C": [200, 300, 400], "forward": {"rev-vdW-DF2_zero_point_change_to_the_top_eV": -0.01, "rev-vdW-DF2_prefactor_over_the_top_at_300_°C_per_s": "1.9e+12", "log10_rate_constant_per_s": {"rev-vdW-DF2": [12.1, 12.1, 12.1], "r²SCAN+rVV10": [12.0, 12.0, 12.1], "optB88-vdW": [11.9, 12.0, 12.1], "RPBE": [11.8, 11.9, 12.0], "range": [0.3, 0.2, 0.1], "range_without_RPBE": [0.2, 0.1, 0.0]}}, "backward": {"rev-vdW-DF2_zero_point_change_to_the_top_eV": -0.01, "rev-vdW-DF2_prefactor_over_the_top_at_300_°C_per_s": "2.6e+12", "log10_rate_constant_per_s": {"rev-vdW-DF2": [1.0, 3.0, 4.4], "r²SCAN+rVV10": [-1.7, 0.7, 2.5], "optB88-vdW": [1.5, 3.4, 4.8], "RPBE": [-0.3, 1.9, 3.5], "range": [3.2, 2.7, 2.3], "range_without_RPBE": [3.2, 2.7, 2.3]}}}, "in_rev-vdW-DF2": {"apart": {"SiIOCH(CH2N(CH3)2)(CH3)*": "N to 1 Si; Si to 1 Ni and 3 Si", "SiOCH(CH2N(CH3)2)(CH3)*": "N to 1 Si; Si to 2 Ni and 3 Si", "I*": "I to 1 Si"}, "along_the_path": {"before": {"eV_against_the_top_on_the_structures_mesh": -0.02, "parting_Si20–I21_Å": 2.63, "bonded": "N to 1 Si; Si to 1 Ni and 3 Si"}, "top": {"eV_against_the_top_on_the_structures_mesh": 0.0, "parting_Si20–I21_Å": 2.8, "bonded": "N to 1 Si; Si to 1 Ni and 3 Si"}, "after": {"eV_against_the_top_on_the_structures_mesh": -0.4, "parting_Si20–I21_Å": 4.13, "bonded": "N to 1 Si; Si to 1 Ni and 3 Si; I to 1 Si"}}, "at_the_top": {"bonds_to_the_slab_Å": {"N10–Si(s)": [2.11], "Si20–Si(s)": [2.34, 2.6, 2.61], "Si20–Ni(s)": [2.39]}, "own_bonds_Å": {"C1–C5": 1.53, "C5–C7": 1.54, "C7–N10": 1.52, "N10–C11": 1.49, "N10–C15": 1.5, "C5–O19": 1.43, "O19–Si20": 1.69, "Si20–I21": 2.8}, "bader_charge_e": -0.23, "bader_charges_e": {"C1": 0.03, "C5": 0.5, "C7": 0.23, "N10": -1.08, "C11": 0.27, "C15": 0.26, "O19": -1.33, "Si20": 0.99, "I21": -0.41}, "work_function_eV": {"clean": 4.92, "with_it": 3.81}, "d_band_centre_of_the_bonded_atoms_when_clean_eV": -1.9, "largest_move_of_a_slab_atom_Å": 0.59, "wavenumbers_cm-1": "26i 42 65 76 80 105 124 144 171 207 210 225 262 271 312 316 336 352 367 411 416 467 629 663 754 843 870 931 967 985 1038 1075 1084 1124 1145 1167 1208 1285 1321 1334 1354 1371 1384 1407 1422 1424 1428 1433 1442 1450 1466 2865 2880 2926 2940 2952 2968 3006 3008 3020 3031 3047 3056", "structure_Å": "C1 0.00 0.00 4.59; H2 -0.85 -0.56 5.01; H3 0.80 0.02 5.35; H4 -0.34 1.02 4.40; C5 0.46 -0.70 3.32; H6 0.59 -1.78 3.57; C7 1.87 -0.35 2.80; H8 2.18 -1.13 2.07; H9 2.54 -0.45 3.66; N10 2.18 0.98 2.14; C11 1.18 2.04 2.43; H12 1.46 2.95 1.88; H13 1.18 2.27 3.51; H14 0.18 1.71 2.12; C15 3.50 1.44 2.67; H16 3.42 1.59 3.76; H17 3.79 2.38 2.18; H18 4.27 0.68 2.45; O19 -0.58 -0.58 2.35; Si20 -0.86 -1.60 1.04; I21 -0.79 -4.00 2.47; Si(s) 2.52 0.80 0.06; Si(s) -2.05 -3.19 -0.65; Ni(s) -2.67 -0.85 -0.34; Si(s) -0.73 0.48 -0.51; Si(s) 1.01 -2.11 -0.26"}}, "run_times": ["a search for a fragment's poses with the learned potential PET-MAD (111 atoms): 900 s on 16 vCPUs (AMD EPYC).", "a search for a step's saddles with the learned potential PET-MAD (111 atoms): 1,805 s on 16 vCPUs (Intel Xeon).", "rev-vdW-DF2 search for a saddle and its ends in our DFT code, with the learned potential PET-MAD choosing the steps (111 atoms): 1,021 s on 16 vCPUs (AMD EPYC).", "rev-vdW-DF2 relaxation of a slab in our DFT code (90 atoms): 40 s on 16 vCPUs (AMD EPYC).", "rev-vdW-DF2 single point on a slab in our DFT code, with a search for lower electronic states, 3 runs (90 to 111 atoms): 25 to 505 s each on 16 vCPUs (AMD EPYC, Intel Xeon).", "r²SCAN+rVV10 single point on a slab in our DFT code, with a search for lower electronic states, 2 runs (90 to 111 atoms): 171 to 379 s each on 16 vCPUs (AMD EPYC).", "optB88-vdW single point on a slab in our DFT code, with a search for lower electronic states, 2 runs (90 to 111 atoms): 38 to 77 s each on 16 vCPUs (AMD EPYC, Intel Xeon).", "RPBE single point on a slab in our DFT code, with a search for lower electronic states, 2 runs (90 to 111 atoms): 40 to 58 s each on 16 vCPUs (AMD EPYC).", "searches for saddles and their ends with a learned potential, and not DFT (111 atoms): 31 s on one shared H100.", "rev-vdW-DF2 force constants of an adsorbate by finite differences in our DFT code, 4 runs (111 atoms): 902 to 1,893 s each on 16 vCPUs (AMD EPYC, Intel Xeon)."]}